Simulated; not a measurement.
{"formula": "PbZn2F6", "space_group": "P-31m", "property": "refractive index and optical absorption", "method": {"name": "r²SCAN with spin–orbit coupling, by independent particles, with the shift that would give HSE06's gap without the coupling, and without excitons, local fields or phonons", "program": "dft", "known_error": "In our tests it missed 15 measured gaps of compounds of Tl, Pb or Bi by 0.4 eV on average, mostly too low, and eight refractive indices were 4% too high."}, "notes": ["Each transition is smeared by 0.1 eV, which limits how well an onset is placed.", "In our tests on five halides of Tl or Pb, HSE06's gap with the coupling was 0.4 to 1.0 eV narrower than the measured one.", "The remaining notes are on the crystal's structure and ground state.", "Without spin–orbit coupling, the gap in r²SCAN of a halide of Tl or Pb is typically about 10% too narrow.", "With spin–orbit coupling a gap in r²SCAN is usually too narrow, so it needn't be nearer the real one than the gap without."], "structure": {"cell": {"a": 5.344, "c": 5.24}, "sites": [["Pb", "1a", 0, 0, 0], ["Zn", "2d", "1/3", "2/3", 0.5], ["F", "6k", 0.3683, 0, 0.2871]], "relaxed_in": "r²SCAN", "starting_structure": "a calculated one from the Alexandria database"}, "values": {"refractive_index_at_long_wavelengths": 1.63, "electronic_permittivity": 2.65, "refractive_index_at_589_nm": 1.65, "refractive_index_at_589_nm_by_polarisation": {"across c": 1.65, "along c": 1.66}, "birefringence_at_long_wavelengths": 0.007, "birefringence_at_589_nm": 0.008, "abbe_number": 39, "onset_of_direct_absorption_at_1_per_μm_eV": 5.7, "onset_above_band_gap_eV": 0.34, "onset_of_direct_absorption_at_10_per_μm_eV": 5.81, "direct_absorption_at_589_nm_per_μm": 0, "efficiency_of_an_ideal_solar_cell_0.5_μm_thick_by_direct_absorption_percent": 0.0}, "ground_state": {"method": "r²SCAN", "program": "dft", "energy_above_hull_meV_per_atom": 10, "magnetic_order": "none"}, "notes_on_the_results": {"notes": ["Every transition is moved up by 1.02 eV, which without the coupling would make the least direct gap 6.16 eV, as in HSE06. The coupling narrows r²SCAN's least direct gap by 0.45 eV, to 4.68 eV, which the shift makes 5.70 eV. It narrows r²SCAN's band gap by 0.31 eV, and the same change turns the 5.68 eV in HSE06 into 5.36 eV.", "All polarisations reach 1 per μm together, at 5.70 eV.", "Up to 13 eV, the mean ε₂, smoothed by 0.1 eV, has peaks of 2.4 at 6.2 eV, 2.7 at 8.3 eV, 1.9 at 9.3 eV and 1.4 at 12.6 eV.", "Without the coupling, by the same functional and shift, absorption would reach 1 per μm at 6.16 eV, which is 0.48 eV above its band gap of 5.68 eV; the spread between polarisations would be 0.13 eV; the index at 589 nm would be 1.63; the Abbe number would be 44.8; a film's efficiency would be 0.0%."]}, "run_times": {"this_property": ["r²SCAN single point (9 atoms, 81 k-points): 8 s on 4 vCPUs (Intel Xeon).", "HSE06 single point with band energies (9 atoms, 4×4×4 k-mesh, bands at 3 k-points): 9 s on 16 vCPUs (Intel Xeon Platinum 8488C).", "r²SCAN+SOC single point with band energies (9 atoms, 81 k-points, with a search for the band edges over many further k-points): 4 s on 16 vCPUs (AMD EPYC).", "r²SCAN+SOC single point with independent-particle optics (9 atoms, 5×5×5 k-mesh, 25×25×25 k-mesh for the optics, 138 bands): 4.5 min on 16 vCPUs (AMD EPYC).", "r²SCAN single point with independent-particle optics (9 atoms, 5×5×5 k-mesh, 25×25×25 k-mesh for the optics, 69 bands): 2.4 min on 16 vCPUs (Intel Xeon).", "r²SCAN single point with independent-particle optics (9 atoms, 150 k-points, 69 bands, k·p interpolation between the k-points): 23 s on 4 vCPUs (Intel Xeon).", "Together these used 1.9 vCPU-hours."]}}